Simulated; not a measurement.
{"formula": "Fe2MnAl", "space_group": "I4mm", "property": "phonon-limited electrical resistivity", "method": {"name": "Harmonic phonons and their coupling to each spin's electrons by linear response in PBEsol, without spin–orbit coupling, and then the Boltzmann equation with the spins held in the ground state's order, whose result our own script scales to the converged plasma energies", "program": "dft", "known_error": "It leaves out magnons and disorder of the spins, and in our tests it gave 0.24 to 0.79 times the measured resistivities of seven magnets that are ordered at 300 K, and Fe's current a polarisation of 21%, against 77% measured in a film (arXiv:2412.20531)."}, "notes": ["The mesh of phonons stands for a supercell 14 Å wide.", "Magnons and disorder of the spins are left out. They add to the resistivity and mix the two spins' currents, the more so the nearer the ordering temperature is, which isn't calculated here.", "A magnet's phonons are interpolated plainly, with no correction from the mesh for the Fermi surface, which can put λ a fifth or more off.", "These numbers are for spins that are held in order, which can itself make directions differ. If the real crystal orders only below 300 K, or not at all, then at 300 K its current isn't polarised, and any disordered moments may scatter more than the phonons do.", "It's in PBEsol since the DFT code's linear response in r²SCAN doesn't take magnets.", "The remaining notes are on the crystal's structure and ground state.", "r²SCAN puts the magnetic metals Cr, Fe and Co too low in energy beside many of their compounds, so one that has been made can seem unstable, most of all where that element is among its competing phases.", "A non-collinear magnetic order, of which none was calculated, may be lower.", "r²SCAN can give a metal moments that are too large, or that the real one lacks, and can choose the wrong order."], "caution": "Some of these results are doubtful; see the notes after them.", "values": {"resistivity_300K_microohm_cm": 190, "resistivity_by_axis_300K_microohm_cm": {"a": 160, "c": 290}, "current_weighted_mean_free_path_300K_nm": 1.0, "size_of_the_currents_spin_polarisation_percent": 0, "carriers_by_spin": {"each": {"plasma_energy_eV": 1.8, "states_at_fermi_level_per_eV_per_atom": 0.66, "electron_phonon_coupling_lambda": 1.18, "transport_electron_phonon_coupling": 1.16}}}, "structure": {"cell": {"a": 3.622, "c": 7.716}, "sites": [["Fe", "4b", 0, 0.5, 0], ["Mn", "2a", 0, 0, 0.2472], ["Al", "2a", 0, 0, 0.7484]], "relaxed_in": "r²SCAN", "starting_structure": "a calculated one from the Materials Project"}, "ground_state": {"method": "r²SCAN", "program": "dft", "energy_above_hull_meV_per_atom": 80, "magnetic_order": "antiferromagnetic"}, "notes_on_the_results": {"notes": ["The values aren't for the structure given, but for the one to which it relaxes again in PBEsol, where its volume is 9.5% smaller, its cell's proportions change by 6% and its space group becomes I4/mmm. The moments within its atoms' spheres are 35% smaller than the ground state's. Any axes are those of the new cell.", "The resistivity that is given without an axis is the inverse of the conductivity's mean over directions, any mean free path is a mean too, and each plasma energy a root mean square. The mean free path is so short that a real crystal's resistivity would begin to saturate.", "The two spins conduct alike along every direction, so the current isn't polarised.", "Any mean free path isn't scaled to the converged plasma energies, and its convergence wasn't checked. With an eighth of the points on the mesh for the Fermi surface, the resistivity differs by up to 2%. For any spin that carries much of the current, the full mesh's density of states is within 3% of the converged one. These values are from a second, wider mesh of phonons. On the first, some came out imaginary between the calculated wavevectors, so it may be nearly unstable, and the result is rougher than usual.", "In PBEsol the crystal relaxed again to a volume 10% smaller than the ground state's. So a difference from a value for the structure given may be partly the structure's.", "The remaining notes are on the crystal's structure and ground state.", "The crystal's structure is within 0.1 Å of space group I4/mmm.", "The crystal's relaxation began in space group Fm-3m with 4 atoms in the primitive cell, and didn't keep that symmetry.", "Another structure of this formula, one from the Materials Project in space group F-43m, lies 71 meV per atom below the crystal."]}, "run_times": {"this_property": ["PBEsol single point, 2 runs (8 atoms, spin-polarised): 11 s (100 k-points) and 45 s (968 k-points) on 4 vCPUs (AMD EPYC).", "PBEsol relaxation, 2 runs (8 atoms, spin-polarised): 74 s (432 k-points, 6 steps) and 2.3 min (384 k-points, 9 steps) on 4 vCPUs (AMD EPYC).", "PBEsol DFPT electron–phonon coupling with its ground state and Boltzmann resistivity, stopped early after an imaginary phonon (8 atoms, 432 k-points, 16-point q-mesh, spin-polarised): 26 min on 60 vCPUs (AMD EPYC).", "PBEsol DFPT electron–phonon coupling with its ground state and Boltzmann resistivity (8 atoms, 256 k-points, 32-point q-mesh, 10,976-point fine k- and q-mesh, spin-polarised): 31 min on 60 vCPUs (AMD EPYC).", "Together these used 57 vCPU-hours."]}}